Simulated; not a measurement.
{"formula": "C14H11NO2", "space_group": "P-1", "property": "effective masses", "method": {"name": "r²SCAN+rVV10 without spin–orbit coupling or phonons, as the bare bands' conductivity masses, averaged over each edge's carriers at 300 K", "program": "The DFT code and BoltzTraP2 26.3.1"}, "notes": ["A carrier's mass is the harmonic mean over directions.", "The distance to the next band is the least at one k-point, among the states within 0.1 eV of the edge.", "Values are capped at 50 mₑ. A heavier mass is only rough, and the interpolation's noise can make it far too light.", "Coordinates of k are in the reciprocal axes of the conventional cell.", "The remaining notes are on the crystal's structure and ground state.", "In a crystal of molecules, the gap in r²SCAN+rVV10 was typically 35 to 45% narrower than by G₀W₀ in our tests."], "caution": "Some of these results are doubtful; see the notes after them.", "values": {"electron_mass_mₑ": 1.6, "electron_masses_by_direction_mₑ": {"at 19° from b": 0.98, "at 6° from the normal to the bc plane": 2.0, "at 14° from [01−1]": 2.5}, "electron_density_of_states_mass_mₑ": 1.6, "effective_density_of_conduction_states_at_300_K_per_cm3": 5e+19, "conduction_bottom_at": "zone-boundary point k = (0.5, 0.5, 0.5)", "distance_to_the_next_conduction_band_eV": 0.15, "hole_mass_mₑ": 9.6, "hole_masses_by_direction_mₑ": {"at 18° from c": 5.4, "at 10° from the normal to the ac plane": 9.2, "at 16° from the normal to the bc plane": "over 50"}, "hole_density_of_states_mass_mₑ": 11, "effective_density_of_valence_states_at_300_K_per_cm3": 9.3e+20, "valence_top_at": "Γ", "distance_to_the_next_valence_band_eV": 0.0}, "structure": {"cell": {"a": 5.248, "b": 9.162, "c": 10.655, "alpha": 74.97, "beta": 84.68, "gamma": 82.46}, "sites": [["C", "2i", 0.0103, 0.1499, 0.0748], ["C", "2i", 0.037, 0.7088, 0.8773], ["C", "2i", 0.0735, 0.3495, 0.708], ["C", "2i", 0.0885, 0.8031, 0.4577], ["C", "2i", 0.0986, 0.4605, 0.7776], ["C", "2i", 0.1012, 0.424, 0.2585], ["C", "2i", 0.1291, 0.1377, 0.6132], ["C", "2i", 0.1367, 0.2943, 0.2106], ["C", "2i", 0.1436, 0.5936, 0.3649], ["C", "2i", 0.212, 0.2122, 0.6974], ["C", "2i", 0.231, 0.6667, 0.4477], ["C", "2i", 0.2729, 0.0758, 0.1283], ["C", "2i", 0.2778, 0.4679, 0.8673], ["C", "2i", 0.3199, 0.1514, 0.2374], ["H", "2i", 0.0117, 0.1753, 0.9686], ["H", "2i", 0.1432, 0.9231, 0.8866], ["H", "2i", 0.1472, 0.8627, 0.5238], ["H", "2i", 0.2371, 0.0321, 0.602], ["H", "2i", 0.2761, 0.9527, 0.1634], ["H", "2i", 0.2749, 0.0793, 0.3343], ["H", "2i", 0.3529, 0.6073, 0.9834], ["H", "2i", 0.3815, 0.1679, 0.7517], ["H", "2i", 0.3986, 0.6212, 0.5033], ["H", "2i", 0.4223, 0.1006, 0.05], ["H", "2i", 0.5199, 0.1739, 0.2352], ["O", "2i", 0.25, 0.4551, 0.3443], ["O", "2i", 0.462, 0.3693, 0.9047], ["N", "2i", 0.2314, 0.5975, 0.9142]], "relaxed_in": "r²SCAN+rVV10", "starting_structure": "a measured one from the Crystallography Open Database"}, "ground_state": {"method": "r²SCAN+rVV10", "program": "dft", "energy_above_hull_meV_per_atom": 167, "magnetic_order": "none"}, "notes_on_the_results": {"notes": ["Holes, whose edge lies at Γ: 5.38 mₑ at 18° from c, 9.16 at 10° from the normal to the ac plane and 57 at 16° from the normal to the bc plane, with a harmonic mean of 9.60. Their density-of-states mass, with all bands and valleys, is 11.1 mₑ. At the edge's own wavevector, the next band lies 0.22 eV lower. Among the states within 0.1 eV of the edge, that vertical distance falls to zero.", "HSE06 puts the valence top at zone-boundary point k = (0.5, 0, 0.5), so the holes' masses may differ from these.", "The remaining notes are on the crystal's structure and ground state.", "Its volume ends 7% smaller than in the measured structure from which it began. The calculation leaves out thermal and zero-point expansion."], "on_the_method": {"known_error": "We have no test on crystals of molecules or on bands as narrow as its holes', whose masses depend strongly on the functional, and whose real carriers often hop as small polarons."}}, "run_times": {"this_property": ["r²SCAN+rVV10 single point with band energies, 5 runs (56 atoms, 24 k-points): from 14 s (bands at 58 k-points) to 62 s (bands at 320 k-points) on 16 vCPUs (Intel Xeon), summing to 3.2 min.", "BoltzTraP2, band interpolation and Boltzmann transport (56 atoms, 4 bands, 579 irreducible k-points): 4 s on 4 vCPUs (AMD EPYC).", "Together these used 52 vCPU-minutes."]}}